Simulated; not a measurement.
{"formula": "CaB2C2", "space_group": "I4/mcm", "property": "dielectric response", "method": {"name": "r²SCAN perturbation theory, at 0 K", "program": "dft", "known_error": "In our tests against measurements, in r²SCAN, electronic permittivities of main-group and closed-shell compounds were typically 4% too high (65 crystals), and static ones under 20 were 4% off (85, mostly measured at room temperature)."}, "notes": ["In our tests on crystals that have gaps under 1.5 eV and no Pb or Bi, the electronic permittivity was up to 40% off.", "The indices and the reflectance, at normal incidence, hold well below the gap and above the vibrations, and the polarisability is by Clausius and Mossotti's relation. A single permittivity is a mean over directions, and the single index and the reflectance follow from the mean electronic permittivity. The principal indices are listed lowest first, and the birefringence is their spread.", "Tensors have x along a and y in the plane of a and b, and a Born tensor is that of the atom at its site's listed position, with a row for each direction of the field.", "The listed frequencies are harmonic, at Γ and transverse, with each degenerate set given once. Stability away from Γ wasn't calculated."], "caution": "Some of these results are doubtful; see the notes after them.", "values": {"static_permittivity": 18.8, "electronic_permittivity": 12.2, "ionic_permittivity": 6.57, "refractive_index": 3.5, "principal_refractive_indices": [2.898, 3.763, 3.763], "birefringence": 0.865, "reflectance_below_the_gap": 0.308, "electronic_polarisability_Å3_per_formula_unit": 9.95, "static_permittivity_tensor": [[20.3, 0, 0], [0, 20.3, 0], [0, 0, 15.9]], "electronic_permittivity_tensor": [[14.2, 0, 0], [0, 14.2, 0], [0, 0, 8.4]], "born_charges_e": [{"site": "Ca", "mean": 2.11, "tensor": [[1.71, 0, 0], [0, 1.71, 0], [0, 0, 2.89]]}, {"site": "B", "mean": 2.44, "tensor": [[3.47, 1.05, 0], [1.05, 3.47, 0], [0, 0, 0.39]]}, {"site": "C", "mean": -3.49, "tensor": [[-4.33, -1.2, 0], [-1.2, -4.33, 0], [0, 0, -1.83]]}], "infrared_active_frequencies_cm-1": [252, 262, 731, 816, 957, 1118], "permittivity_that_each_adds": [2.31, 1.16, 0.19, 0.02, 0.23, 2.67], "other_optical_frequencies_cm-1": [210, 222, 263, 334, 344, 612, 660, 705, 809, 872, 898, 968, 1191, 1296], "highest_polar_longitudinal_frequency_cm-1": 1272}, "structure": {"cell": {"a": 5.346, "c": 7.391}, "sites": [["Ca", "4a", 0, 0, 0.25], ["B", "8h", 0.1385, 0.6385, 0], ["C", "8h", 0.3404, 0.8404, 0]], "relaxed_in": "r²SCAN", "starting_structure": "a calculated one from the Materials Project"}, "ground_state": {"method": "r²SCAN", "program": "dft", "energy_above_hull_meV_per_atom": 0, "magnetic_order": "none"}, "notes_on_the_results": {"notes": ["The k-mesh may be coarse for the vibrations. It wasn't refined further, since a small error in their forces would change the static permittivity by under 4%.", "The least direct gap is only 1.03 eV in r²SCAN, whose gaps are usually too narrow, so the electronic permittivity and the figures that follow from it may be too large. In our tests r²SCAN's ε∞ was 7% above measurement in GaAs, but 29% in Cu₂O, whose band edge has d states.", "Of the 6.57 that the ions add to the mean permittivity, 2.67 comes from the vibration at 1118 cm⁻¹ (kinetic energy 55% C and 45% B), 2.31 from that at 252 cm⁻¹ (53% Ca, 32% C and 16% B) and 1.16 from that at 262 cm⁻¹ (53% Ca, 25% C and 22% B). The polar vibrations' mean frequency, weighted by what each adds and taken over inverse squares, is 343 cm⁻¹.", "The lowest optical vibration's kinetic energy is 96% Ca, and the highest one's 59% C and 41% B.", "The structure's symmetry forbids piezoelectricity.", "The remaining notes are on the crystal's structure and ground state.", "At its size, the gap in r²SCAN is typically 20 to 40% too narrow, by our tests, and can be under half the real one."]}, "run_times": {"this_property": ["r²SCAN DFPT Γ-point phonons, permittivity and Born charges with their ground state (10 atoms, 192 k-points, 9×9×9 k-mesh for the density and further k-points of its own for the field's response): 22 s on 16 vCPUs (AMD EPYC)."]}}